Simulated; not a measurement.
{"formula": "NpHBr6", "space_group": "C2/m", "property": "magnetic ordering temperature, exchange couplings and magnons", "method": {"name": "r²SCAN+rVV10 fit to collinear orders' energies, with a classical Monte Carlo", "program": "The DFT code and UppASD 6.0.2", "known_error": "Our tests had too few crystals with such spins to give its error."}, "notes": ["These values belong to the calculated collinear order, which may well not be the real one, and another order would have others.", "The couplings are from the energies of collinear orders, with the relaxed crystal held. 16 runs were made, in cells of up to 32 atoms. The k-meshes have 12 to 24 points.", "The Curie–Weiss temperature is much rougher than an ordering temperature, and can have the wrong sign where couplings compete.", "With the same couplings, quantum spins S would have mean-field and Curie–Weiss temperatures (S + 1)/S times as large as these classical ones.", "The remaining notes are on the crystal's structure and ground state.", "A partly filled 5f shell has several states in r²SCAN, and a calculation can end in one that is up to 0.1 eV per atom above the lowest, with another gap and another ranking of the magnetic orders.", "The ground state's moments on neptunium are the spins alone, without the orbital moments that spin–orbit coupling brings. The real moments on neptunium, and their order, may be quite different, or they may vanish.", "r²SCAN puts the filled 5f levels of neptunium too high and the empty ones too low, so the real gap may be much wider than r²SCAN's, as it was by 1.5 to 2 eV in our tests of three dioxides.", "r²SCAN+rVV10 can choose the wrong magnetic order, or give one to a crystal that really has none."], "caution": "Some of these results are doubtful; see the notes after them.", "structure": {"cell": {"a": 6.884, "b": 11.505, "c": 6.888, "beta": 115.1}, "sites": [["Np", "2a", 0, 0, 0], ["H", "2c", 0, 0, 0.5], ["Br", "4i", 0.2238, 0, 0.7375], ["Br", "8j", 0.2551, 0.1615, 0.2468]], "relaxed_in": "r²SCAN+rVV10", "starting_structure": "a calculated one from the Alexandria database"}, "values": {"neel_temperature_K": null}, "ground_state": {"method": "r²SCAN+rVV10", "program": "dft", "energy_above_hull_meV_per_atom": 39, "magnetic_order": "antiferromagnetic"}, "notes_on_the_results": {"notes": ["Because of the f moments of Np, none of the figures below is given as a value.", "They are fitted to E = −Σ J e·e over pairs of unit vectors, so a positive J favours parallel spins. There are 5 couplings, out to 8.5 Å, which take in those of longer bonds. Of the couplings, 1 is too small to tell from none, and taken as none. The fit misses the energies by 0.07 meV per spin, where those energies span 6.0 meV per spin. So large a misfit could hide weak couplings that matter, so the results are rough. The spins are Np 2.0 μB, by the orders' net moments. Spin–orbit coupling is left out, and the functional describes the f moments of Np badly, so what follows may be far from the truth.", "The chief couplings in meV, each with the first atom's number of such neighbours and how their spins lie: Np–Np −0.12 (4 at 6.70 Å, half opposed), +0.09 (2 at 6.89 Å, parallel), −2.80 (2 at 7.39 Å, opposed), −0.06 (4 at 8.50 Å, half opposed).", "All of one atom's couplings add up to: Np +5.77 meV. In such a sum each counts as positive where it favours this order. In the model, parallel spins lie 5.9 meV per spin above this order, with the structure held.", "Cooled in UppASD, the model ends in a spiral or canted state, 0.02 meV per spin below this order. That gain is 0.8% of the cooled state's energy. In that state the Np–Np pairs at 6.70 Å that are parallel in this order have a mean cosine of −0.38, and the Np–Np pairs at 6.70 Å that are opposed in this order have a mean cosine of −0.30. The gain is under twice what the fit misses its own energies by, so it doesn't show which state is really lower.", "In a classical Monte Carlo (UppASD) the cooled state orders at 4.8 K, against 22 K in mean field. That state isn't the collinear order that was calculated. In one direction the order has next to no stiffness, so the Monte Carlo's figure depends much on the shape of the sample that was simulated, and isn't given as a value. The Curie–Weiss temperature is −24 K for these classical spins."]}, "run_times": {"this_property": ["r²SCAN+rVV10 single point, 14 runs (spin-polarised): from 33 s (16 atoms, 24 k-points) to 2.6 min (32 atoms, 12 k-points) on 16 vCPUs, summing to 15 min.", "r²SCAN+rVV10 single point, 2 runs (16 atoms, 18 k-points, spin-polarised): 71 to 91 s each on 4 vCPUs (Intel Xeon).", "UppASD, classical Heisenberg Monte Carlo temperature scan with the model's ground state (2 spins and 12 couplings per cell, supercells of some thousands of spins): 58 s on 16 vCPUs (AMD EPYC).", "Together these used 4.5 vCPU-hours."]}}